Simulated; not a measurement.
{"formula": "Ag3HgBr2F6", "space_group": "C2/m", "property": "refractive index and optical absorption", "method": {"name": "r²SCAN by independent particles, moved to HSE06's gap, without excitons, local fields, phonons or spin–orbit coupling", "program": "dft", "known_error": "Our tests don't cover a spectrum that fails its checks."}, "notes": ["The remaining notes are on the crystal's structure and ground state.", "r²SCAN can choose the wrong magnetic order, or give one to a crystal that really has none."], "caution": "Some of these results are doubtful; see the notes after them.", "structure": {"cell": {"a": 12.67, "b": 6.876, "c": 5.536, "beta": 105.96}, "sites": [["Ag", "2a", 0, 0, 0], ["Ag", "4f", 0.25, 0.25, 0.5], ["Hg", "2d", 0, 0.5, 0.5], ["Br", "4i", 0.1909, 0, 0.7781], ["F", "4i", 0.344, 0, 0.3035], ["F", "8j", 0.0901, 0.2176, 0.2459]], "relaxed_in": "r²SCAN", "starting_structure": "a calculated one from the Alexandria database"}, "values": {"refractive_index_at_589_nm": null, "onset_of_direct_absorption_at_1_per_μm_eV": null}, "ground_state": {"method": "r²SCAN", "program": "dft", "energy_above_hull_meV_per_atom": 69, "magnetic_order": "antiferromagnetic"}, "notes_on_the_results": {"notes": ["The unshifted direct gap is under 0.15 eV. The dipoles grow as one over that gap, and a shift doesn't shrink them, so the absorption near the edge can be far too high. So none of the figures in these notes is given as a value.", "Optical spectrum by independent particles, in the DFT code with r²SCAN, without excitons, local fields, phonons or spin–orbit coupling. Every transition is moved up by 1.35 eV, which makes the least direct gap 1.48 eV, as in HSE06. The band gap in HSE06 is 1.43 eV, and without phonons nothing is absorbed between the two.", "The transition across r²SCAN's least direct gap is weak: its Kane energy 2|p|²/m is 0.17 eV, as a mean over polarisations. No transition at that point up to 3.0 eV higher has a mean Kane energy of 1 eV.", "Averaged over polarisations, absorption reaches 1 per μm (10⁴ cm⁻¹) at 1.48 eV, which is 0.04 eV above the band gap of 1.43 eV, and 10 per μm at 1.70 eV. At 589 nm (2.10 eV) it is 55 per μm.", "Some polarisation reaches 1 per μm at 1.48 eV, and at 1.81 eV all of them do, a spread of 0.33 eV. The first polarisation lies along b and the last at 33° from c, 90° apart.", "Up to 8 eV, the mean ε₂, smoothed by 0.1 eV, has peaks of 16 at 2.0 eV, 1.6 at 5.3 eV and 1.6 at 6.0 eV.", "With the ions held, the mean permittivity is 6.98 in the static limit, for a long-wave index of 2.64 and a birefringence of 0.550. At 589 nm the mean refractive index is 2.05 (2.65 at 33° from a, 1.63 along b and 1.91 at 17° from c), with a birefringence of 1.019. That photon's energy lies above the direct gap, so the index there is the real part of a complex one, and can change fast with the wavelength. The mean index doesn't rise from 656 nm to 486, where it is 4.55 and 1.93, so it has no Abbe number.", "Sunlight (AM1.5G) offers 31.5 mA/cm² above the band gap of 1.43 eV, of which a film 500 nm thick on a mirror, with no reflection at its front, absorbs 29.7. With only the radiative loss of a perfect absorber with that gap, the film's efficiency would be 31.1%.", "The shift exceeds the gap that it corrects, so the strength of the absorption near the edge is uncertain. In a magnet one shift for all transitions is crude, and those within an ion's own shell, which colour many such crystals, are missing. If p, d or f levels of Hg form a band edge, spin–orbit coupling mixes them, which can brighten a weak or forbidden transition, though not one that parity forbids, and can shrink the spread between polarisations.", "The remaining notes are on the crystal's structure and ground state.", "The ground state's band edges weren't searched for again with spin–orbit coupling, so its gap with that may be too wide.", "Without a U, the gap in r²SCAN of a compound with moments on an open d shell can be several times too narrow."]}, "run_times": {"this_property": ["HSE06 single point with band energies (24 atoms, 18 k-points, bands at 5 k-points, spin-polarised): 97 s on 16 vCPUs (Intel Xeon).", "r²SCAN single point with independent-particle optics (24 atoms, 240 k-points, 223 bands, k·p interpolation between the k-points, spin-polarised): 86 s on 16 vCPUs (AMD EPYC).", "r²SCAN single point with independent-particle optics (24 atoms, 240 k-points, 1 k-point for the optics, 29 empty bands, spin-polarised): 2.9 min on 16 vCPUs (Intel Xeon).", "Together these used 94 vCPU-minutes."]}}